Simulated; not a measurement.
{"fragment": "HI", "formula": "HI", "face": "Co(0001)", "about": "Part of a network of reactions for the thermal atomic layer deposition of Co on itself. The slab was cut from the crystal at rev-vdW-DF2's lattice (a = 2.478, c = 4.003 Å), and is 6.0 Å thick, with its lowest 50% of atoms held. It's a magnet in rev-vdW-DF2, with up to 1.7 μB on an atom, and the learned potentials that proposed its structures take no spin. In rev-vdW-DF2's tests of this slab with Cl, CO and an adatom, a finer k-mesh than the energies' moved an energy of adsorption by up to 0.02 eV (1.2%), a wider cell (where the site was the same) by 0.01 eV (0.7%), and more held layers by 0.02 eV (0.9%), where the percentages are of those energies' mean size. r²SCAN+rVV10 makes the clean slab a stronger magnet than rev-vdW-DF2 does (1.80 μB an atom against 1.67), and can stand apart on it: counted from CH₄ and H₂, it puts a C atom 0.67 eV higher, against at most 0.13 on the pure metals without spin.", "method": "Plane-wave PAW DFT. rev-vdW-DF2 made the structures and vibrations, from starts that learned potentials proposed, and r²SCAN+rVV10, optB88-vdW and RPBE are single points on those structures. optB88-vdW is close kin to rev-vdW-DF2, so their agreement shows little, and RPBE has no dispersion, so it binds large fragments too weakly. A star marks what is adsorbed. Each fragment is alone in its cell on a clean face, where a film that grows is crowded and rough. Energies are electronic, with no zero-point energy unless they say so. The slab is Co64, with its lowest 32 atoms held, in a cell of 0.85 nm² by 22.5 Å, with a dipole correction. Its k-mesh is 2×2 shifted for structures and 3×3 shifted for energies, which are extrapolated from a Gaussian smearing of 0.2 eV. Each energy had a search for lower electronic states. rev-vdW-DF2's also tested for a magnet, and the other methods have spin only where it found one. Free molecules and solids were relaxed in rev-vdW-DF2 too, in cells and meshes of their own, and each method has one cutoff for them and the slab. Atoms count as bonded within 1.22 times the sum of their covalent radii plus 0.1 Å, and hollows of different stacking aren't told apart. Wavenumbers are with the slab held still, so by the reduced mass the stretch of a bond to one of its atoms is too low, by up to about half where that atom is much the lighter.", "search": "The learned potential PET-MAD relaxed 32 starts, which were made by docking it at random sites. It then tried 16 changes to the lowest. Another learned potential relaxed 48 more starts. DFT relaxed 3 of the proposed structures.", "known_errors": ["Against 9 binding energies of H, O and small molecules on Ru, Rh and Ir, derived from measurements, the mean absolute error was 0.33 eV (29% of the mean size) in rev-vdW-DF2, 0.49 (43%) in r²SCAN+rVV10, 0.33 (29%) in optB88-vdW and 0.29 (25%) in RPBE. In rev-vdW-DF2, all of them were too strong. RPBE's error is mostly that of NH₃ and two alkanes, which it binds too weakly or not at all. In rev-vdW-DF2, 7 differences between them of over 0.2 eV (0.61 on average) were 25% off, and 100% had the right sign. So rev-vdW-DF2 missed our pass mark (0.2 eV and 25%, with differences under 50% off and 85% right in sign). Trends between faces are barely tested. No measured case had a halogen, a precursor or a large ligand, or was on Mo or a compound.", "A random 75 early fragments were searched again, about three times as hard and from another seed. In rev-vdW-DF2 that found a state over 0.1 eV lower (3% of a mean formation energy) in 6 of them, by at most 0.8 eV. The larger ones among them had had about 50 to 65 starts on PET-MAD, where later ones have 112."], "first_starts_that_became_something_else_on_PET-MAD": {"H* + I*": 30}, "adsorption_energy_eV": {"reaction": "HI(g) → HI*", "rev-vdW-DF2": -0.6, "r²SCAN+rVV10": -0.7, "optB88-vdW": -0.57, "RPBE": 0.06, "range": "0.76 eV, 158% of their mean size (0.13 eV without RPBE)", "signs": "differ, but only by RPBE's"}, "desorption": {"about": "Whole, by detailed balance with an ideal gas, assuming that every collision sticks with no barrier, on 15 sites a nm². It may react sooner. The adsorbate's atoms vibrate harmonically on a rigid slab, with imaginary modes and those under 50 cm⁻¹ raised to that, which understates the entropy of what is loosely bound.", "°C": [200, 300, 400], "rev-vdW-DF2_zero_point_change_on_adsorbing_eV": 0.02, "free_energy_of_adsorption_at_10_Pa_eV": {"rev-vdW-DF2": [0.47, 0.68, 0.9], "r²SCAN+rVV10": [0.37, 0.59, 0.8], "optB88-vdW": [0.5, 0.71, 0.93]}, "log10_rate_constant_per_s": {"rev-vdW-DF2": [8.8, 9.8, 10.5], "r²SCAN+rVV10": [7.8, 9.0, 9.8], "optB88-vdW": [9.1, 10.1, 10.7], "range": [1.3, 1.1, 0.9]}, "unbound_at_this_structure_or_too_weakly_bound_for_a_rate_in": ["RPBE"]}, "in_rev-vdW-DF2": {"bonded": "I to 2 Co", "bonds_to_the_slab_Å": {"I1–Co(s)": [2.65, 2.65]}, "own_bonds_Å": {"I1–H2": 1.69}, "bader_charge_e": 0.07, "bader_charges_e": {"I1": 0.15, "H2": -0.08}, "work_function_eV": {"clean": 5.21, "with_it": 4.43}, "d_band_centre_of_the_bonded_atoms_when_clean_eV": -1.39, "moment_of_the_cell_μB": {"clean": 106.89, "with_it": 106.49}, "largest_move_of_a_slab_atom_Å": 0.06, "wavenumbers_cm-1": "30 40 80 265 330 1762", "poses_and_their_eV_above_it_on_the_structures_mesh": [["I to 2 Co", 0.0], ["I to 1 Co", 0.05]], "structure_Å": "I1 0.00 0.00 2.38; H2 0.01 1.57 3.02; Co(s) -1.26 0.06 0.05; Co(s) 1.25 0.06 0.05"}, "run_times": ["a search for a fragment's poses with the learned potential PET-MAD (66 atoms): 238 s on 16 vCPUs (Intel Xeon).", "relaxations with a learned potential, and not DFT (66 atoms): 2 s on one shared H100.", "rev-vdW-DF2 relaxation of a slab, 4 runs (64 to 66 atoms): 82 to 550 s each on 16 vCPUs (AMD EPYC, Intel Xeon).", "rev-vdW-DF2 single point on a slab, with a search for lower electronic states, 4 runs (64 to 66 atoms): 138 to 434 s each on 16 vCPUs (AMD EPYC, Intel Xeon).", "r²SCAN+rVV10 single point on a slab, with a search for lower electronic states, 2 runs (64 to 66 atoms): 241 to 464 s each on 16 vCPUs (AMD EPYC, Intel Xeon).", "optB88-vdW single point on a slab, with a search for lower electronic states, 2 runs (64 to 66 atoms): 223 to 277 s each on 16 vCPUs (AMD EPYC, Intel Xeon).", "RPBE single point on a slab, with a search for lower electronic states, 2 runs (64 to 66 atoms): 124 to 274 s each on 16 vCPUs (AMD EPYC, Intel Xeon).", "rev-vdW-DF2 force constants of an adsorbate by finite differences in the DFT code (66 atoms): 290 s on 16 vCPUs (Intel Xeon)."]}